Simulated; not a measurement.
{"formula": "CaAgIn", "space_group": "P-62m", "property": "Bader charges", "method": {"name": "r²SCAN, with Bader's analysis of the density", "program": "our DFT code", "known_error": "In our tests on over 100 crystals, our DFT code's and VASP's mean charges of an element differed by 0.01 e in the median, and by about 0.3 e at most, in perchlorates, where our DFT code's match a calculation with all the electrons."}, "notes": ["Sites are numbered by element in the order of the structure's list, and are given only where an element's atoms differ by 0.05 e or more.", "A Bader charge is not an oxidation state: in a salt it's usually smaller, and in an alloy it also counts how the atoms share the space.", "Our own script averages the atoms' charges, and gives any maximum of the density on a bond between two like atoms of a non-metal or metalloid to those atoms.", "Electrons between the atoms, as in an electride, count as an atom's unless the density has a maximum there."], "caution": "The crystal's structure or ground state is in some doubt; see the notes after the results.", "values": {"mean_charges_e": {"Ca": 1.37, "Ag": -1.01, "In": -0.36}, "charges_of_unlike_sites_e": {"Ag1": -0.85, "Ag2": -1.1}, "mean_basin_volumes_Å3": {"Ca": 14.9, "Ag": 28.9, "In": 29.4}}, "structure": {"cell": {"a": 7.827, "c": 4.137}, "sites": [["Ca", "3f", 0.4059, 0, 0], ["Ag", "1a", 0, 0, 0], ["Ag", "2d", "1/3", "2/3", 0.5], ["In", "3g", 0.7443, 0, 0.5]], "relaxed_in": "r²SCAN", "starting_structure": "a calculated one from the Alexandria database"}, "ground_state": {"method": "r²SCAN", "program": "our DFT code", "energy_above_hull_meV_per_atom": 19, "magnetic_order": "none"}, "notes_on_the_results": {"notes": ["The remaining notes are on the crystal's structure and ground state.", "The crystal lies 19 meV per atom above another structure of this formula, one built by analogy with a form of CaAuIn, in space group Pnma."]}, "run_times": {"this_property": ["Our DFT code, r²SCAN single point with Bader charges (9 atoms, 588 k-points): 33 s on 4 vCPUs (AMD EPYC)."]}}